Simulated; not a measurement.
{"material": "amorphous SiO₂/largely crystalline HfO₂ with an oxide layer of 50% Cs and 50% Nb", "family": "dipole layers between amorphous silica and largely crystalline hafnia", "design": {"dopant": "Cs", "codopant": "Nb", "share": 50}, "added_cations_1e14_per_cm2": {"Cs": 3.63, "Nb": 3.63}, "method": "Learned potentials made this structure. NEP89 quenched the two films, and PET-MAD relaxed them, and then, with every mass set to 25 u, melted the middle of the stack at 5000 K, held it at 3200 K for 4.5 ps, cooled it to 1400 K in 9 ps and then to 100 K, and relaxed it. r²SCAN at 500 eV (PAW, Γ point, dipole correction) then relaxed it for up to 12 steps, towards 0.12 eV/Å. Atoms tagged 0 stayed where the potentials put them, and those tagged 2 moved as one body. The undoped stacks' and crystalline oxides' values were calculated beforehand in the DFT code, with the same PAW files. A threshold shift is the vacuum step of a blank, which is the same stack with a layer of HfO₂, less this stack's.", "check_against_measurements": "This method missed its check: for six elements, differences between mean shifts were 0.32 V off, where 0.25 was allowed and predicting no change gives 0.44. That supports a large change's direction, and not its size. The other quantities are unchecked. No measured shift was compared for Cs. No measured shift was compared for Nb.", "limits": "There is no silicon channel, gate metal or fixed charge, and the layer was put at the interface by hand. The potentials have no explicit long-range electrostatics. PET-MAD's energies favour large dipoles more than r²SCAN's do, so it probably exaggerates differences between layers. The slab's free faces can set its gap. The melt's height is fixed by an assumed volume for each oxide, which the added thickness mostly repeats.", "note": "This is one small glass. Its step scatters from glass to glass by 0.6 to 1.2 V, depending on the layer, so only the mean of many is a prediction. A state's shares are as the DFT code divides it among the atoms, and another division would give other shares.", "zero_of_the_shifts": "The blank only adds HfO₂ to HfO₂, which should shift nothing, yet its vacuum step lies 0.26 ± 0.05 V from that of the stack with no layer, for an unknown cause. So the zero of these shifts is unsure by about that much, and those from the blank were mostly more negative than the measured ones.", "threshold_shift_of_all_cells_V": {"mean": -1.12, "standard_error": 0.103, "cells": 126, "mean_from_the_stack_with_no_layer": -0.86}, "r2SCAN": {"vacuum_step_hafnia_less_silica_eV": -0.94, "slab_gap_eV": 2.025, "highest_filled_state_shares": {"O": 0.92, "Si": 0.07, "Hf": 0.0, "Nb": 0.01, "Cs": 0.0}, "lowest_empty_state_shares": {"O": 0.32, "Si": 0.02, "Hf": 0.0, "Nb": 0.65, "Cs": 0.02}, "threshold_shift_V": -0.605, "largest_force_left_eV_per_angstrom": 0.112, "dopants": {"Cs": {"effective_coordination_number": 7.45, "oxygen_bond_angstrom": 3.119, "share_of_its_oxygens_on_Si": 0.56, "share_of_its_oxygens_on_Hf": 0.52}, "Nb": {"effective_coordination_number": 4.3, "oxygen_bond_angstrom": 1.892, "share_of_its_oxygens_on_Si": 0.59, "share_of_its_oxygens_on_Hf": 0.35}}, "Si_O_Si_bridges": 41, "oxygens_on_one_Si": 14, "O_O_bonds": 0}, "structure_from_the_learned_potentials": {"cell_angstrom": [10.5, 10.5, 30.0], "elements": "O Si Si Si O O O Si O O O O O O O Si O O Si Si O O Si O O Si O O Si O Si O Si O Si O O O Si O O O O O Si Si O O O Si O O O O Si O O Si O O O O O Si O Si O Si Si Si O O O O O Hf O Hf O O Hf Hf Hf Hf Hf O O O Hf O O O O Hf O Hf O O O O O O O O O O O O O Hf O Hf Hf O Hf Hf O O O O Hf Hf O O O Hf O O Hf O Hf Hf Hf O O O Hf O O O O Hf O O O O O Nb O Nb O O Cs Cs Nb O Cs Cs O Nb O O O O", "tags": "11101010011010101100010010001110100001111110111101101010100001010011101011112111111121212122222122121222122212212221111121112221112222112212212111111111111111111111", "positions_angstrom": [[3.142, 5.748, 14.512], [6.107, 0.821, 13.629], [1.509, 6.034, 14.098], [6.634, 8.382, 7.431], [6.464, 1.964, 14.779], [3.826, 2.789, 8.746], [7.337, 8.59, 11.491], [9.465, 2.589, 8.198], [0.504, 2.255, 7.735], [8.5, 6.717, 13.013], [1.446, 7.655, 13.766], [0.215, 10.23, 7.692], [5.638, 6.882, 10.3], [9.564, 5.928, 6.011], [4.654, 1.034, 13.012], [0.152, 10.073, 6.057], [0.416, 3.152, 11.558], [7.072, 5.018, 11.537], [8.408, 1.641, 5.762], [4.251, 2.934, 7.206], [5.741, 6.997, 7.433], [4.331, 8.135, 13.601], [5.97, 5.375, 7.354], [7.142, 5.053, 6.29], [8.039, 6.872, 9.683], [5.689, 0.572, 6.024], [8.088, 7.968, 6.887], [10.138, 7.206, 8.322], [10.45, 1.815, 10.765], [1.318, 5.282, 12.654], [6.011, 5.272, 10.307], [8.391, 1.663, 7.397], [3.54, 3.422, 10.201], [6.766, 9.087, 8.873], [2.854, 0.858, 6.069], [1.548, 0.157, 5.397], [4.211, 0.313, 5.354], [1.102, 1.024, 9.926], [9.655, 6.869, 9.82], [6.155, 5.908, 13.924], [4.743, 4.368, 10.719], [9.084, 9.313, 13.242], [2.235, 4.409, 10.244], [4.683, 4.481, 6.907], [8.723, 8.115, 12.198], [6.844, 7.967, 10.081], [4.701, 10.399, 10.51], [9.278, 2.29, 9.769], [3.076, 2.492, 6.144], [7.462, 5.434, 13.054], [10.351, 5.506, 10.378], [6.43, 4.784, 8.789], [9.887, 7.944, 11.058], [9.149, 4.119, 7.802], [7.204, 5.418, 17.193], [2.651, 0.53, 7.68], [0.533, 5.578, 15.258], [9.586, 7.378, 6.788], [9.504, 0.503, 5.363], [8.792, 3.213, 5.363], [6.974, 1.133, 5.173], [3.29, 2.211, 11.246], [6.045, 9.573, 6.518], [3.905, 0.699, 11.536], [5.433, 1.809, 7.06], [8.686, 4.574, 6.308], [9.915, 0.798, 11.872], [8.835, 0.42, 12.99], [0.954, 4.652, 11.193], [1.196, 0.878, 8.314], [7.316, 0.764, 12.545], [10.424, 8.464, 5.891], [8.619, 2.52, 21.019], [5.067, 1.139, 17.314], [10.32, 7.871, 19.173], [8.482, 6.641, 19.616], [10.22, 1.187, 23.012], [3.206, 3.608, 20.719], [5.001, 7.793, 21.213], [6.73, 7.736, 19.183], [5.08, 1.176, 19.568], [10.263, 3.833, 20.658], [10.498, 9.255, 20.664], [6.518, 9.078, 20.759], [6.72, 4.966, 24.4], [1.328, 2.594, 21.177], [4.971, 8.918, 24.765], [5.041, 2.528, 21.234], [4.971, 7.55, 23.294], [10.113, 5.422, 19.23], [3.215, 3.716, 22.814], [6.719, 6.434, 23.006], [10.223, 3.715, 22.817], [10.219, 4.964, 24.403], [3.217, 1.186, 23.009], [8.428, 1.623, 19.155], [4.967, 3.669, 24.765], [1.472, 8.915, 24.766], [8.03, 1.316, 16.938], [10.218, 6.434, 23.01], [3.257, 7.452, 19.064], [1.472, 3.668, 24.777], [1.469, 0.857, 24.827], [8.469, 0.861, 24.826], [2.328, 10.108, 15.036], [8.466, 6.113, 24.824], [6.726, 3.713, 22.817], [4.97, 0.859, 24.819], [8.308, 5.206, 20.982], [4.97, 2.3, 23.293], [6.727, 8.963, 22.811], [10.367, 4.773, 17.229], [1.469, 7.549, 23.292], [1.468, 6.111, 24.824], [8.47, 7.552, 23.292], [1.476, 6.539, 19.394], [6.97, 0.17, 19.584], [8.458, 8.095, 21.106], [8.706, 6.096, 17.128], [1.678, 4.989, 20.589], [10.22, 10.212, 24.397], [3.346, 8.985, 20.665], [1.741, 10.131, 20.353], [7.066, 5.206, 18.787], [3.221, 6.435, 23.01], [6.722, 10.215, 24.396], [10.222, 8.964, 22.81], [9.921, 3.047, 18.676], [6.499, 4.082, 20.61], [9.641, 0.131, 19.556], [1.469, 2.302, 23.301], [8.472, 2.304, 23.299], [3.219, 10.211, 24.396], [8.475, 3.669, 24.776], [1.646, 5.392, 17.693], [1.542, 7.723, 21.169], [3.218, 4.964, 24.401], [6.723, 1.186, 23.006], [6.152, 10.053, 14.64], [4.971, 6.112, 24.827], [8.473, 8.918, 24.767], [5.019, 7.954, 18.048], [3.219, 8.963, 22.809], [4.732, 4.884, 20.303], [5.936, 6.314, 16.646], [8.172, 4.154, 13.804], [7.268, 4.016, 16.388], [6.427, 0.359, 16.433], [6.567, 2.646, 19.192], [2.665, 9.132, 13.63], [4.428, 9.654, 18.899], [9.936, 3.219, 15.955], [1.539, 0.809, 17.791], [1.771, 2.386, 14.05], [4.685, 6.795, 14.862], [3.438, 2.332, 19.217], [4.14, 3.847, 16.941], [9.655, 8.654, 16.103], [6.437, 9.156, 17.053], [8.29, 2.849, 15.228], [4.867, 10.382, 21.152], [4.02, 7.818, 16.241], [9.139, 1.271, 14.327], [2.565, 10.338, 12.214]]}, "structure_after_r2SCAN": {"cell_angstrom": [10.5, 10.5, 30.0], "elements": "O Si Si Si O O O Si O O O O O O O Si O O Si Si O O Si O O Si O O Si O Si O Si O Si O O O Si O O O O O Si Si O O O Si O O O O Si O O Si O O O O O Si O Si O Si Si Si O O O O O Hf O Hf O O Hf Hf Hf Hf Hf O O O Hf O O O O Hf O Hf O O O O O O O O O O O O O Hf O Hf Hf O Hf Hf O O O O Hf Hf O O O Hf O O Hf O Hf Hf Hf O O O Hf O O O O Hf O O O O O Nb O Nb O O Cs Cs Nb O Cs Cs O Nb O O O O", "tags": "11101010011010101100010010001110100001111110111101101010100001010011101011112111111121212122222122121222122212212221111121112221112222112212212111111111111111111111", "positions_angstrom": [[3.266, 5.771, 14.443], [6.219, 0.881, 13.589], [1.646, 6.076, 14.041], [6.634, 8.382, 7.431], [6.617, 2.007, 14.737], [3.826, 2.789, 8.746], [7.364, 8.587, 11.495], [9.465, 2.589, 8.198], [0.504, 2.255, 7.735], [8.579, 6.682, 12.948], [1.582, 7.686, 13.684], [0.215, 10.23, 7.692], [5.659, 6.882, 10.318], [9.564, 5.928, 6.011], [4.762, 1.126, 12.985], [0.152, 10.073, 6.057], [0.434, 3.154, 11.564], [7.122, 4.97, 11.497], [8.408, 1.641, 5.762], [4.251, 2.934, 7.206], [5.741, 6.997, 7.433], [4.485, 8.134, 13.546], [5.97, 5.375, 7.354], [7.142, 5.053, 6.29], [8.048, 6.876, 9.688], [5.689, 0.572, 6.024], [8.088, 7.968, 6.887], [10.138, 7.206, 8.322], [10.483, 1.819, 10.76], [1.395, 5.289, 12.624], [6.036, 5.275, 10.311], [8.391, 1.663, 7.397], [3.556, 3.441, 10.193], [6.766, 9.087, 8.873], [2.854, 0.858, 6.069], [1.548, 0.157, 5.397], [4.211, 0.313, 5.354], [1.145, 1.045, 9.917], [9.666, 6.872, 9.821], [6.264, 5.846, 13.878], [4.738, 4.407, 10.713], [9.119, 9.295, 13.235], [2.23, 4.394, 10.211], [4.683, 4.481, 6.907], [8.759, 8.107, 12.18], [6.855, 7.976, 10.089], [4.803, 10.41, 10.527], [9.302, 2.287, 9.768], [3.076, 2.492, 6.144], [7.566, 5.384, 13.005], [10.362, 5.512, 10.386], [6.43, 4.784, 8.789], [9.914, 7.972, 11.024], [9.149, 4.119, 7.802], [7.434, 5.473, 17.127], [2.651, 0.53, 7.68], [0.68, 5.655, 15.222], [9.586, 7.378, 6.788], [9.504, 0.503, 5.363], [8.792, 3.213, 5.363], [6.974, 1.133, 5.173], [3.342, 2.227, 11.234], [6.045, 9.573, 6.518], [3.996, 0.734, 11.528], [5.433, 1.809, 7.06], [8.686, 4.574, 6.308], [9.99, 0.747, 11.828], [8.916, 0.403, 12.961], [0.972, 4.654, 11.188], [1.196, 0.878, 8.314], [7.417, 0.798, 12.498], [10.424, 8.464, 5.891], [8.874, 2.582, 20.92], [5.279, 1.133, 17.243], [10.59, 7.928, 19.054], [8.738, 6.7, 19.525], [10.483, 1.265, 22.912], [3.476, 3.681, 20.622], [5.257, 7.856, 21.112], [6.988, 7.789, 19.095], [5.342, 1.236, 19.487], [10.533, 3.889, 20.569], [10.756, 9.305, 20.554], [6.769, 9.137, 20.657], [6.983, 5.044, 24.3], [1.59, 2.662, 21.071], [5.234, 8.996, 24.665], [5.302, 2.598, 21.134], [5.234, 7.628, 23.194], [10.369, 5.479, 19.149], [3.479, 3.793, 22.714], [6.983, 6.512, 22.906], [10.486, 3.793, 22.718], [10.482, 5.042, 24.303], [3.481, 1.264, 22.909], [8.675, 1.682, 19.065], [5.23, 3.747, 24.665], [1.736, 8.992, 24.666], [8.236, 1.382, 16.855], [10.482, 6.512, 22.91], [3.5, 7.5, 18.961], [1.735, 3.746, 24.677], [1.732, 0.935, 24.727], [8.733, 0.939, 24.726], [2.494, 10.083, 15.011], [8.729, 6.19, 24.724], [6.99, 3.791, 22.717], [5.234, 0.937, 24.719], [8.568, 5.282, 20.9], [5.233, 2.378, 23.194], [6.99, 9.041, 22.711], [10.591, 4.814, 17.156], [1.732, 7.627, 23.192], [1.732, 6.189, 24.724], [8.734, 7.629, 23.192], [1.734, 6.587, 19.292], [7.226, 0.23, 19.482], [8.728, 8.174, 20.998], [8.926, 6.164, 17.063], [1.943, 5.053, 20.497], [10.483, 10.289, 24.298], [3.599, 9.037, 20.572], [1.998, 10.18, 20.229], [7.309, 5.256, 18.72], [3.485, 6.513, 22.91], [6.985, 10.293, 24.296], [10.485, 9.042, 22.71], [10.169, 3.099, 18.582], [6.759, 4.147, 20.519], [9.892, 0.181, 19.447], [1.732, 2.38, 23.201], [8.735, 2.382, 23.199], [3.482, 10.289, 24.296], [8.738, 3.747, 24.676], [1.891, 5.368, 17.613], [1.794, 7.776, 21.063], [3.482, 5.042, 24.301], [6.986, 1.264, 22.907], [6.248, 10.096, 14.576], [5.235, 6.189, 24.727], [8.736, 8.996, 24.668], [5.27, 7.977, 17.968], [3.482, 9.041, 22.709], [4.993, 4.957, 20.213], [6.146, 6.332, 16.584], [8.318, 4.119, 13.724], [7.497, 4.056, 16.344], [6.64, 0.379, 16.355], [6.823, 2.705, 19.096], [2.829, 9.137, 13.586], [4.728, 9.674, 18.839], [10.149, 3.252, 15.865], [1.776, 0.923, 17.722], [1.927, 2.393, 14.012], [4.835, 6.794, 14.803], [3.708, 2.405, 19.114], [4.4, 3.809, 16.774], [9.947, 8.738, 16.084], [6.685, 9.17, 16.944], [8.485, 2.861, 15.194], [5.118, 10.45, 21.068], [4.216, 7.834, 16.179], [9.271, 1.248, 14.287], [2.673, 10.377, 12.209]]}, "run_times": ["melt and quench of 2 cells with the learned potential PET-MAD, 64 runs (164 atoms): 2,175 to 7,073 s each on 4 vCPUs (AMD EPYC, Intel Xeon).", "r²SCAN relaxation, 127 runs (164 atoms): 113 to 1,420 s each on 16 vCPUs (AMD EPYC, Intel Xeon).", "HSE06 single point, 4 runs (164 atoms): 481 to 994 s each on 16 vCPUs (AMD EPYC, Intel Xeon)."]}